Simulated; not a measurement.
{"material": "amorphous SiO₂/largely crystalline HfO₂ with an oxide layer of Bi, at 10.9×10¹⁴ cations/cm²", "family": "thinner and thicker dipole layers between amorphous silica and largely crystalline hafnia", "design": {"dopant": "Bi", "codopant": null, "share": 50, "cations": 12}, "added_cations_1e14_per_cm2": {"Bi": 10.88}, "method": "Learned potentials made this structure. NEP89 quenched the two films, and PET-MAD relaxed them, and then, with every mass set to 25 u, melted the middle of the stack at 5000 K, held it at 3200 K for 4.5 ps, cooled it to 1400 K in 9 ps and then to 100 K, and relaxed it. r²SCAN at 500 eV (PAW, Γ point, dipole correction) then relaxed it for up to 12 steps, towards 0.12 eV/Å. Atoms tagged 0 stayed where the potentials put them, and those tagged 2 moved as one body. The undoped stacks' and crystalline oxides' values were calculated beforehand in the DFT code, with the same PAW files. A threshold shift is the vacuum step of a blank, which is the same stack with a layer of HfO₂, less this stack's. The blank's layer has as many cations as this one. What HSE06 adds to the blank is taken from a blank with eight. No cell was tested for whether bonds still join the silica to the hafnia.", "check_against_measurements": "At this dose the method failed its check. With La, Al and Y, mean shifts from the blank were 0.37 V off, where predicting no shift gives 0.29, though the three came out in the measured order. From the stack with no layer, which wasn't the check's zero, they were 0.20 V off. The measured values were interpolated or scaled from other doses, and the other elements and quantities are unchecked at this one. No measured shift was compared for Bi.", "limits": "There is no silicon channel, gate metal or fixed charge, and the layer was put at the interface by hand. The potentials have no explicit long-range electrostatics. PET-MAD's energies favour large dipoles more than r²SCAN's do, so it probably exaggerates differences between layers. The slab's free faces can set its gap. The melt's height is fixed by an assumed volume for each oxide, which the added thickness mostly repeats.", "note": "This is one small glass. Its step scatters from glass to glass by 0.6 to 1.2 V, depending on the layer, so only the mean of many is a prediction. A state's shares are as the DFT code divides it among the atoms, and another division would give other shares.", "zero_of_the_shifts": "The blank only adds HfO₂ to HfO₂, which should shift nothing, yet its vacuum step lies 0.41 ± 0.05 V from that of the stack with no layer, for an unknown cause. So the zero of these shifts is unsure by about that much, and those from the blank were mostly more negative than the measured ones.", "threshold_shift_of_all_cells_V": {"mean": -0.987, "standard_error": 0.062, "cells": 127, "mean_from_the_stack_with_no_layer": -0.577}, "r2SCAN": {"vacuum_step_hafnia_less_silica_eV": -0.475, "slab_gap_eV": 3.39, "highest_filled_state_shares": {"Si": 0.0, "O": 0.78, "Hf": 0.02, "Bi": 0.2}, "lowest_empty_state_shares": {"Si": 0.0, "O": 0.44, "Hf": 0.04, "Bi": 0.52}, "threshold_shift_V": -1.496, "largest_force_left_eV_per_angstrom": 0.071, "dopants": {"Bi": {"effective_coordination_number": 3.66, "oxygen_bond_angstrom": 2.18, "share_of_its_oxygens_on_Si": 0.28, "share_of_its_oxygens_on_Hf": 0.48}}, "Si_O_Si_bridges": 44, "oxygens_on_one_Si": 8, "O_O_bonds": 0}, "structure_from_the_learned_potentials": {"cell_angstrom": [10.5, 10.5, 31.0], "elements": "Si O Si O O Si Si O Si O O O O Si O Si O O O O Si O Si O O Si Si Si O O O O Si O O Si O O O Si O O O Si O Si O O O O O O O Si Si O O O O O O O Si Si Si O Si O O Si O O O Hf O O O Hf Hf O Hf O O O O O O O O O O Hf O O O Hf O O O Hf O O O O O Hf O O O Hf O Hf O Hf Hf O Hf O O O O O Hf Hf O Hf Hf O O O Hf O Hf Hf O O Hf O O O Hf O Hf Hf Bi O O Bi O Bi O O Bi O O O O O O O O Bi Bi Bi Bi Bi O O Bi Bi O O Bi O", "tags": "000011000110111111111010000111101010110101001101010011001110000000001100122111212212122122211111112122112221221221221211122211112212211221222111111111111111111111111111111111", "positions_angstrom": [[4.75, 7.036, 8.538], [2.42, 5.132, 5.792], [0.911, 1.338, 6.057], [9.968, 1.146, 5.288], [8.404, 1.58, 11.962], [7.341, 5.673, 9.211], [4.015, 5.354, 6.169], [6.361, 6.863, 8.748], [9.177, 10.267, 5.721], [0.091, 8.728, 9.745], [3.374, 1.528, 11.64], [8.077, 5.046, 7.89], [1.91, 4.688, 12.482], [3.364, 0.48, 10.443], [6.378, 4.593, 9.985], [8.532, 5.894, 11.983], [2.861, 5.034, 10.05], [10.028, 9.116, 14.322], [4.423, 0.759, 9.235], [2.457, 8.079, 9.276], [1.48, 4.741, 9.243], [4.184, 5.686, 7.778], [3.28, 8.022, 10.653], [8.884, 2.545, 8.002], [4.571, 6.675, 5.381], [6.017, 2.934, 6.144], [1.333, 4.062, 6.385], [6.916, 1.428, 11.42], [2.779, 7.005, 11.824], [4.333, 9.634, 14.145], [3.628, 9.484, 11.201], [9.097, 10.41, 7.361], [0.524, 3.963, 11.927], [2.568, 8.235, 5.4], [1.859, 0.239, 9.871], [8.727, 3.839, 7.029], [8.748, 7.229, 12.878], [6.896, 1.23, 9.778], [7.56, 3.459, 5.94], [8.806, 8.023, 14.343], [10.188, 4.301, 6.392], [6.074, 2.784, 11.83], [1.618, 2.688, 5.551], [0.97, 7.788, 8.753], [0.752, 6.174, 8.921], [0.4, 10.22, 10.372], [4.386, 8.223, 7.477], [0.274, 10.171, 11.973], [6.209, 0.022, 7.396], [9.791, 0.728, 9.773], [0.701, 8.116, 7.219], [10.209, 9.089, 5.2], [0.568, 3.898, 10.288], [3.079, 5.375, 11.612], [6.171, 10.5, 5.766], [0.667, 1.459, 7.656], [8.398, 6.187, 10.371], [4.568, 4.942, 12.038], [4.584, 7.28, 10.127], [5.818, 1.536, 5.305], [7.659, 10.104, 5.191], [1.819, 3.884, 7.907], [4.148, 8.184, 5.855], [5.887, 1.155, 8.506], [1.2, 8.951, 5.914], [4.926, 4.071, 5.752], [9.696, 1.158, 8.247], [5.078, 9.391, 5.265], [0.538, 2.565, 12.66], [6.027, 4.364, 11.555], [1.77, 10.483, 5.926], [5.759, 2.565, 7.715], [6.702, 0.769, 22.149], [4.322, 2.482, 25.385], [0.322, 9.486, 23.797], [6.69, 4.244, 22.193], [4.192, 4.229, 21.872], [5.356, 9.474, 21.654], [6.988, 7.732, 24.282], [1.784, 0.882, 18.649], [4.324, 5.98, 25.384], [3.179, 0.732, 25.807], [6.721, 7.708, 22.008], [5.621, 7.73, 25.755], [8.065, 0.953, 18.245], [0.324, 5.984, 23.796], [5.572, 9.484, 23.798], [9.467, 7.74, 21.519], [0.369, 4.232, 25.752], [8.098, 2.482, 23.993], [8.1, 5.982, 23.992], [2.772, 4.277, 20.388], [3.994, 9.48, 20.036], [9.408, 0.775, 21.924], [4.2, 7.682, 21.827], [5.359, 5.973, 21.702], [9.487, 9.943, 19.804], [1.434, 7.666, 22.168], [8.428, 4.232, 25.804], [0.117, 5.966, 21.659], [5.569, 2.483, 23.798], [3.18, 7.733, 25.806], [1.479, 9.345, 20.329], [1.51, 4.21, 22.15], [0.319, 2.481, 23.794], [9.574, 2.481, 25.381], [3.178, 4.233, 25.809], [1.458, 0.874, 21.994], [5.62, 4.231, 25.754], [9.576, 9.481, 25.385], [1.791, 0.351, 14.295], [9.573, 5.981, 25.382], [0.372, 0.733, 25.754], [7.952, 4.162, 20.568], [1.737, 4.232, 24.281], [2.85, 9.483, 23.994], [2.734, 0.523, 20.414], [5.572, 5.982, 23.797], [10.261, 2.406, 17.325], [9.501, 5.46, 19.901], [9.225, 2.563, 20.112], [8.43, 0.734, 25.809], [4.324, 9.482, 25.383], [6.987, 0.732, 24.283], [6.732, 5.79, 20.158], [0.017, 9.505, 21.655], [10.264, 3.992, 18.546], [4.199, 0.671, 21.935], [2.847, 2.483, 23.996], [2.851, 5.981, 23.995], [5.247, 2.425, 21.711], [5.62, 0.734, 25.756], [1.736, 0.731, 24.28], [2.724, 7.712, 20.379], [1.559, 5.98, 20.225], [8.099, 9.482, 24.001], [1.739, 7.732, 24.28], [6.763, 9.669, 20.198], [8.43, 7.729, 25.808], [0.371, 7.733, 25.753], [6.986, 4.232, 24.28], [9.395, 4.241, 22.072], [7.962, 0.848, 20.41], [0.069, 2.565, 21.703], [9.858, 1.023, 13.378], [4.106, 5.883, 19.938], [2.53, 7.691, 18.325], [10.37, 0.36, 17.919], [7.124, 5.195, 12.432], [5.862, 8.838, 12.983], [3.199, 2.843, 15.615], [5.706, 2.95, 17.247], [2.527, 4.858, 16.024], [5.719, 7.575, 18.197], [6.636, 2.529, 20.241], [9.764, 4.904, 12.311], [8.193, 4.071, 18.228], [0.56, 5.316, 17.225], [1.739, 7.745, 15.671], [3.731, 2.394, 20.116], [9.131, 7.042, 15.59], [3.66, 1.232, 13.755], [5.456, 5.477, 18.182], [1.588, 8.817, 13.79], [7.715, 2.5, 16.896], [0.216, 7.39, 17.064], [3.07, 4.083, 18.047], [1.059, 3.216, 19.923], [3.805, 2.109, 17.534], [4.054, 8.266, 17.053], [4.206, 6.193, 16.416], [7.417, 8.879, 14.424], [7.857, 7.818, 19.992], [6.119, 0.236, 12.175]]}, "structure_after_r2SCAN": {"cell_angstrom": [10.5, 10.5, 31.0], "elements": "Si O Si O O Si Si O Si O O O O Si O Si O O O O Si O Si O O Si Si Si O O O O Si O O Si O O O Si O O O Si O Si O O O O O O O Si Si O O O O O O O Si Si Si O Si O O Si O O O Hf O O O Hf Hf O Hf O O O O O O O O O O Hf O O O Hf O O O Hf O O O O O Hf O O O Hf O Hf O Hf Hf O Hf O O O O O Hf Hf O Hf Hf O O O Hf O Hf Hf O O Hf O O O Hf O Hf Hf Bi O O Bi O Bi O O Bi O O O O O O O O Bi Bi Bi Bi Bi O O Bi Bi O O Bi O", "tags": "000011000110111111111010000111101010110101001101010011001110000000001100122111212212122122211111112122112221221221221211122211112212211221222111111111111111111111111111111111", "positions_angstrom": [[4.75, 7.036, 8.538], [2.42, 5.132, 5.792], [0.911, 1.338, 6.057], [9.968, 1.146, 5.288], [8.351, 1.598, 11.97], [7.322, 5.654, 9.203], [4.015, 5.354, 6.169], [6.361, 6.863, 8.748], [9.177, 10.267, 5.721], [0.089, 8.715, 9.749], [3.245, 1.55, 11.589], [8.077, 5.046, 7.89], [1.91, 4.704, 12.462], [3.32, 0.501, 10.397], [6.344, 4.573, 9.952], [8.485, 5.866, 11.973], [2.853, 5.058, 10.033], [9.842, 9.13, 14.196], [4.412, 0.784, 9.22], [2.462, 8.051, 9.263], [1.471, 4.751, 9.238], [4.184, 5.686, 7.778], [3.281, 8.033, 10.64], [8.884, 2.545, 8.002], [4.571, 6.675, 5.381], [6.017, 2.934, 6.144], [1.333, 4.062, 6.385], [6.878, 1.381, 11.405], [2.82, 7.01, 11.818], [4.18, 9.502, 14.061], [3.592, 9.509, 11.156], [9.097, 10.41, 7.361], [0.513, 3.991, 11.921], [2.568, 8.235, 5.4], [1.833, 0.215, 9.793], [8.727, 3.839, 7.029], [8.559, 7.236, 12.824], [6.905, 1.196, 9.76], [7.56, 3.459, 5.94], [8.634, 8.026, 14.292], [10.188, 4.301, 6.392], [5.989, 2.721, 11.765], [1.618, 2.688, 5.551], [0.97, 7.788, 8.753], [0.739, 6.174, 8.9], [0.385, 10.223, 10.346], [4.386, 8.223, 7.477], [0.252, 10.212, 11.94], [6.209, 0.022, 7.396], [9.769, 0.727, 9.768], [0.701, 8.116, 7.219], [10.209, 9.089, 5.2], [0.558, 3.914, 10.284], [3.086, 5.378, 11.595], [6.171, 10.5, 5.766], [0.667, 1.459, 7.656], [8.374, 6.142, 10.362], [4.569, 4.926, 12.011], [4.596, 7.311, 10.119], [5.818, 1.536, 5.305], [7.659, 10.104, 5.191], [1.819, 3.884, 7.907], [4.148, 8.184, 5.855], [5.887, 1.155, 8.506], [1.2, 8.951, 5.914], [4.926, 4.071, 5.752], [9.696, 1.158, 8.247], [5.078, 9.391, 5.265], [0.5, 2.596, 12.658], [6.002, 4.302, 11.516], [1.77, 10.483, 5.926], [5.759, 2.565, 7.715], [6.332, 0.729, 21.812], [3.955, 2.441, 25.064], [-0.046, 9.445, 23.476], [6.326, 4.191, 21.866], [3.828, 4.185, 21.558], [5.009, 9.432, 21.339], [6.621, 7.691, 23.961], [1.427, 0.843, 18.33], [3.957, 5.94, 25.063], [2.812, 0.692, 25.486], [6.369, 7.663, 21.678], [5.254, 7.69, 25.434], [7.702, 0.888, 17.905], [-0.043, 5.943, 23.476], [5.205, 9.444, 23.478], [9.109, 7.704, 21.172], [0.002, 4.191, 25.431], [7.731, 2.441, 23.672], [7.733, 5.941, 23.671], [2.416, 4.232, 20.078], [3.646, 9.423, 19.733], [9.027, 0.725, 21.602], [3.848, 7.632, 21.547], [5.01, 5.922, 21.39], [9.148, 9.916, 19.465], [1.07, 7.624, 21.849], [8.061, 4.191, 25.484], [-0.248, 5.919, 21.341], [5.202, 2.442, 23.477], [2.813, 7.692, 25.485], [1.124, 9.298, 20.013], [1.145, 4.169, 21.827], [-0.048, 2.44, 23.473], [9.206, 2.44, 25.06], [2.81, 4.192, 25.488], [1.083, 0.825, 21.673], [5.252, 4.19, 25.433], [9.209, 9.44, 25.064], [1.673, 0.257, 14.249], [9.206, 5.94, 25.061], [0.005, 0.692, 25.433], [7.584, 4.109, 20.242], [1.37, 4.191, 23.96], [2.483, 9.442, 23.674], [2.373, 0.466, 20.114], [5.205, 5.941, 23.476], [9.88, 2.366, 16.994], [9.149, 5.411, 19.577], [8.865, 2.513, 19.784], [8.063, 0.693, 25.488], [3.957, 9.442, 25.062], [6.62, 0.691, 23.962], [6.386, 5.75, 19.844], [-0.347, 9.472, 21.335], [9.905, 3.922, 18.248], [3.825, 0.618, 21.628], [2.48, 2.442, 23.675], [2.484, 5.94, 23.674], [4.884, 2.373, 21.394], [5.253, 0.693, 25.435], [1.369, 0.691, 23.959], [2.378, 7.666, 20.124], [1.207, 5.943, 19.922], [7.732, 9.442, 23.68], [1.372, 7.691, 23.96], [6.418, 9.61, 19.874], [8.063, 7.688, 25.487], [0.004, 7.693, 25.432], [6.619, 4.191, 23.96], [9.026, 4.191, 21.745], [7.599, 0.803, 20.061], [-0.302, 2.518, 21.389], [9.822, 1.043, 13.373], [3.761, 5.841, 19.63], [2.203, 7.631, 18.062], [10.015, 0.317, 17.581], [7.133, 5.059, 12.408], [5.758, 8.782, 12.931], [2.772, 2.712, 15.361], [5.333, 2.892, 16.809], [2.17, 4.776, 15.742], [5.404, 7.489, 17.848], [6.263, 2.481, 19.903], [9.792, 4.981, 12.319], [7.823, 4.026, 17.91], [0.324, 5.269, 17.036], [1.487, 7.719, 15.531], [3.375, 2.342, 19.81], [8.98, 7.039, 15.505], [3.527, 1.158, 13.71], [5.099, 5.407, 17.863], [1.388, 8.752, 13.666], [7.36, 2.457, 16.571], [0.042, 7.354, 17.029], [2.752, 4.003, 17.747], [0.702, 3.165, 19.611], [3.476, 2.022, 17.278], [3.724, 8.219, 16.754], [3.845, 6.138, 16.107], [7.246, 8.878, 14.412], [7.504, 7.754, 19.647], [6.087, 0.18, 12.138]]}, "run_times": ["melt and quench of 2 cells with the learned potential PET-MAD, 64 runs (174 atoms): 2,103 to 5,799 s each on 4 vCPUs (AMD EPYC, Intel Xeon).", "r²SCAN relaxation, 127 runs (174 atoms): 125 to 728 s each on 16 vCPUs (AMD EPYC, Intel Xeon).", "HSE06 single point, 4 runs (174 atoms): 515 to 901 s each on 16 vCPUs (AMD EPYC)."]}